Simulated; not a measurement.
{"formula": "Tl3NdDy2Te6", "space_group": "C2/m", "property": "orbital make-up of the electronic states", "method": {"name": "r²SCAN+rVV10, with Löwdin's projections of the states", "program": "our DFT code", "known_error": "In our tests on 61 crystals, our DFT code and VASP agreed within 0.05 eV on a centre and 1 point on a share nine times in ten, but another choice of orbitals often changes a share by 10 to 60% of itself, and typically moves a centre by 0.1 eV, or by 0.3 for an early metal's d and 0.7 for a metal's p."}, "notes": ["Our DFT code projects the states on free atoms' orbitals, made orthogonal by Löwdin's method, and our own script averages over energy, so counts and shares are approximate.", "A shell's centre is the mean energy of the middle 80% of its filled states, over all its element's atoms, and its marks are the means around their 10% and 90% points. Its count includes its share of the bonds, so a formally empty shell has one too.", "Energies are from the valence-band top, and states are counted down to −17 eV. A shell may have gaps between its marks, so its centre is a mean and needn't be a level. Weight in a distant band can pull a mark far out, and the centre too.", "The shares of the highest filled and the lowest empty state are means over any states that are degenerate with them. Those within 0.3 eV can differ, since a flatter band nearby can outweigh that state.", "The rest of the states lies in shells that aren't named, such as most elements' outer s, or in no orbital, as between the atoms. Most metals' empty p shells aren't projected on, so their neighbours' counts and shares take in part of that weight.", "The d shells of Nd and Dy are wide enough to take in part of the neighbours' states, so their weight in the filled states can be too high.", "These states are calculated without spin–orbit coupling, which would split Te 5p and Tl 6p.", "The remaining notes are on the crystal's structure and ground state.", "Nd and Dy are calculated as trivalent, with their 4f electrons held in the core, so those moments and levels are left out. Their PAW files are pslibrary's, regenerated with an added f projector that was set by agreement with VASP.", "Without spin–orbit coupling, a narrow gap in r²SCAN+rVV10 of a compound of Sb, Te, Hg or Tl can be too wide as well as too narrow.", "With spin–orbit coupling a gap in r²SCAN+rVV10 is usually too narrow, so it needn't be nearer the real one than the gap without.", "The ground state's values with spin–orbit coupling are our DFT code's without it, plus the changes that VASP finds in r²SCAN, since our DFT code can't add it with our PAW files that hold 4f electrons in the core."], "caution": "The crystal's structure or ground state is in some doubt; see the notes after the results.", "values": {"filled_shells": {"Tl 6s": {"electrons_per_atom": 1.9, "centre_eV": -5.41, "lower_mark_eV": -6.6, "upper_mark_eV": -1.8}, "Tl 6p": {"electrons_per_atom": 1.0, "centre_eV": null, "lower_mark_eV": null, "upper_mark_eV": -2.2}, "Nd 5d": {"electrons_per_atom": 1.9, "centre_eV": null, "lower_mark_eV": null, "upper_mark_eV": -1.8}, "Dy 5d": {"electrons_per_atom": 1.9, "centre_eV": null, "lower_mark_eV": null, "upper_mark_eV": -1.8}, "Te 5s": {"electrons_per_atom": 1.7, "centre_eV": -11.23, "lower_mark_eV": -12.0, "upper_mark_eV": -10.0}, "Te 5p": {"electrons_per_atom": 4.5, "centre_eV": -2.71, "lower_mark_eV": -4.5, "upper_mark_eV": -1.5}}, "shares_within_0.3_eV_of_the_valence_band_top_percent": {"Te 5p": 72, "Tl 6s": 22, "Tl 6p": 2, "Dy 5d": 1, "Te 5s": 1, "Nd 5d": 1, "the rest": 1}, "shares_within_0.3_eV_of_the_conduction_band_bottom_percent": {"Dy 5d": 46, "Nd 5d": 33, "Te 5p": 9, "Tl 6p": 2, "Te 5s": 1, "the rest": 9}, "shares_of_the_highest_filled_state_percent": {"Te 5p": 75, "Tl 6s": 23, "Te 5s": 1, "the rest": 1}, "shares_of_the_lowest_empty_state_percent": {"Dy 5d": 47, "Nd 5d": 32, "Te 5p": 9, "Te 5s": 1, "the rest": 10}}, "structure": {"cell": {"a": 7.697, "b": 13.329, "c": 8.481, "beta": 107.6}, "sites": [["Tl", "2a", 0, 0, 0], ["Tl", "4g", 0, 0.3363, 0], ["Nd", "2d", 0, 0.5, 0.5], ["Dy", "4h", 0, 0.1671, 0.5], ["Te", "4i", 0.2305, 0, 0.7161], ["Te", "8j", 0.2437, 0.3293, 0.7188]], "relaxed_in": "r²SCAN+rVV10", "starting_structure": "a calculated one from the Alexandria database"}, "ground_state": {"method": "r²SCAN+rVV10", "program": "our DFT code", "energy_above_hull_meV_per_atom": 2, "magnetic_order_without_4f_moments": "none"}, "notes_on_the_results": {"notes": ["Part of Tl 6p lies far down, among the s bands, which pull its lower mark down to −11.3 eV, and can pull its centre too, which comes out at −4.69 eV, so neither is given as a value.", "Part of Nd 5d lies far down, among the s bands, which pull its lower mark down to −9.2 eV, and can pull its centre too, which comes out at −3.22 eV, so neither is given as a value.", "Part of Dy 5d lies far down, among the s bands, which pull its lower mark down to −9.7 eV, and can pull its centre too, which comes out at −3.30 eV, so neither is given as a value.", "The remaining notes are on the crystal's structure and ground state.", "The ground state's band edges weren't searched for again with spin–orbit coupling, so its gap with that may be too wide."]}, "run_times": {"this_property": ["Our DFT code, r²SCAN+rVV10 single point with density of states (12 atoms, 100 k-points, 567-point k-mesh for the density of states): 68 s on 16 vCPUs (Intel Xeon)."]}}